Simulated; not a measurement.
{"property": "adsorption energy", "adsorbate": "HCl", "adsorbate_name": "hydrogen chloride", "adsorbate_formula": "HCl", "surface": "bare hexagonal La₂O₃(0001)", "series": ["Adsorption of the hydrides of Si, P, S and Cl on bare hexagonal La₂O₃(0001), changing the element", "Adsorption of the hydrogen halides on bare hexagonal La₂O₃(0001), changing the halogen", "Adsorption of HCl on bare oxides, changing the oxide", "Adsorption of HCl on hexagonal La₂O₃(0001), changing how the surface is ended"], "definition": "The energy of the slab with one adsorbate, less those of the relaxed clean slab and the free adsorbate, so that a negative one means binding. It has no zero-point, thermal or spin–orbit term.", "method": "Plane-wave PAW DFT, with a dipole correction and Gaussian smearing of 0.01 eV, extrapolated to none. r²SCAN+rVV10 relaxed the slabs at a cutoff of 570 eV with the Γ point. rev-vdW-DF2, RPBE-D3, HSE06-D3 and ωB97M-V are self-consistent single points on those structures, at 510 eV (570 for ωB97M-V). D3 is the dftd3 library's, with zero damping for RPBE and Becke–Johnson damping for HSE06. The free adsorbate is in a box, at Γ. The DFT code's cutoffs are the middle of a smooth edge, and its single points have its search for lower electronic states. The slab's runs have no spin, and that with the adsorbate was tested for a magnetic state.", "slab": "The slab was cut from the bulk crystal, with 2 layers of five planes, of which the lowest is held. Its back is bare and relaxed. Its cell has 54 O and 36 La, and one adsorbate on one side, which is 0.83 per nm².", "search": "The learned potential PET-MAD with D3 proposed poses from 80 starts and 24 further moves, and a second search proposed other sites for a product. DFT took a few steps in 19 trials, and went on to relax 13. The search was for the whole molecule, and didn't look for its reactions, whose products may lie much lower. Starts were put in contact, so a barrier may lie between the gas and a structure here.", "known_errors": "Against 25 measured energies of small molecules on bare MgO, TiO₂ and ZnO, r²SCAN+rVV10 passed our check. It missed them by 0.12 eV on average (20% of their mean), always binding too strongly, and changes between like cases by 0.08 eV (23%). The other methods' errors in the energies were 9% in rev-vdW-DF2, 17% in RPBE-D3, 24% in HSE06-D3 and 19% in ωB97M-V. None of those adsorbates had Cl, so this case counts as unchecked. In 76 adsorptions of molecules on silicon and, less often, its oxide and nitride, mostly weak ones, the mean differences from our values corrected to CCSD(T) were 8% (0.05 eV) for r²SCAN+rVV10, 10% for rev-vdW-DF2, 12% for ωB97M-V, 15% for RPBE-D3 and 17% for HSE06-D3. In 70 random cases, two searches that were at least as thorough as this one differed by over 0.05 eV in five (by up to 1.2 eV, or about 50%), and in a sixth only one of them found a minimum with the molecule whole. So a lower structure is missed in a few per cent or more. In 25 cases, 1.3 to 2 times the area moved the energy by 0.02 eV on average (1%), and 0.19 at most. In 27 cases on nine crystalline faces, a slab half as thick again moved it by 0.01 eV on average (1%) and 0.08 at most, but on rutile TiO₂(110) the thickness moved it by up to 0.3 eV (12%).", "adsorption_energy_eV": {"r²SCAN+rVV10": -0.27, "rev-vdW-DF2": -0.22, "RPBE-D3": -0.16, "HSE06-D3": -0.31, "ωB97M-V": -0.27}, "agreement": "The 5 functionals agree on the sign. They span 0.15 eV, or 56% of r²SCAN+rVV10's value.", "lower_product_from_another_start": {"about": "So in r²SCAN+rVV10 the whole adsorbate is at best metastable. The barrier to this wasn't calculated and may be high, and other products may lie lower.", "binding": "It is split into Cl (bonded to the surface's La) and H (bonded to the surface's O). Within the adsorbate 1 Cl–H bond opened. Within the slab 1 La–O bond formed.", "energy_from_the_same_zero_eV": {"r²SCAN+rVV10": -1.96, "rev-vdW-DF2": -1.69, "RPBE-D3": -1.61, "HSE06-D3": -2.11, "ωB97M-V": -1.97}}, "in_r²SCAN+rVV10": {"geometry": {"about": "A bond here is a distance within 0.4 Å of the sum of two covalent radii, or 0.3 Å with H.", "binding": "Its Cl is bonded to 1 La of the surface.", "bonds_to_the_surface": {"adsorbate Cl to surface La (which had bonds to 6 O)": {"ang": [3.22], "bond_index_ICOBI": [0.2]}}, "height_of_its_lowest_Cl_over_the_outermost_O_ang": 2.59, "its_most_changed_bonds_free_and_adsorbed_ang": {"Cl–H": [[1.278, 1.283]]}, "largest_move_in_the_slab_but_for_H_ang": {"O": 0.03}, "shortest_distance_to_its_periodic_images_ang": 10.78}, "parts_of_the_energy_eV": {"straining_the_slab": 0.01, "straining_the_adsorbate": 0.0, "joining_the_two_in_those_shapes": -0.28}, "rVV10's_term_within_the_whole_eV": -0.11, "bader_charges_e": {"net_on_the_adsorbate's_atoms": 0.0, "at_its_closest_bonds_before_and_after": {"adsorbate Cl": [-0.29, -0.29], "surface La (which had bonds to 6 O)": [2.09, 2.08]}}, "dipole_of_the_free_adsorbate_debye": 1.12, "shift_of_the_vacuum_level_on_adsorption_eV": -0.25, "vibrations": {"about": "Harmonic and unscaled. The slab is fixed but for atoms bonded to the adsorbate (unless 6.5 or more times as heavy as their partner), so some modes are partly the slab's. The zero-point change is with all of it fixed. The adsorbed list has only modes with over 12% of their kinetic energy on the adsorbate. Modes against the surface are rough, and those under 100 cm⁻¹ aren't listed.", "free_per_cm": [2974], "adsorbed_per_cm": [2926, 309, 189, 123], "change_of_zero_point_energy_on_adsorption_eV": 0.04}, "structure": {"about": "In Å, from the slab's nearest atom, with z along the outward normal.", "cell_ang": [[11.786, 0.0, 0.0], [-5.893, 10.207, 0.0], [0.0, 0.0, 27.0]], "adsorbate": ["Cl -1.53 -0.79 2.61", "H -2.57 -1.28 3.19"], "nearest_atoms_of_the_slab": ["O 0.00 0.00 0.00", "La -1.99 -1.14 -0.56", "O -3.97 -0.01 0.01", "O -1.99 -3.42 0.01", "La -0.02 2.27 -0.59", "La 1.95 -1.15 -0.59", "O -1.99 3.39 0.03", "La -3.95 2.26 -0.58", "La -5.92 -1.15 -0.59", "O 1.94 -3.42 0.03"]}}, "orbital_levels_from_the_vacuum_eV": {"about": "A thin slab's edges differ from a thick crystal's, and may be those of either face. An empty level within 1.2 eV of the vacuum is left out.", "r²SCAN+rVV10": {"clean_slab_over_the_whole_zone": {"highest_filled": -5.74, "lowest_empty": -1.34}, "free_adsorbate": {"highest_filled": -8.34}, "clean_slab_on_the_mesh": {"highest_filled": -5.81, "lowest_empty": -1.34}, "with_the_adsorbate_on_the_mesh": {"highest_filled": -5.56, "shares_of_those_on_the_adsorbate": [0.0]}}, "HSE06": {"clean_slab_over_the_whole_zone": {"highest_filled": -6.36}, "free_adsorbate": {"highest_filled": -9.09}, "clean_slab_on_the_mesh": {"highest_filled": -6.44}, "with_the_adsorbate_on_the_mesh": {"highest_filled": -6.2, "shares_of_those_on_the_adsorbate": [0.0]}}}, "runs_below": "They are those on the slab with its adsorbate, and any that ran out of memory. The references' had like inputs, and are left out with their warnings. The first steps were stopped after six on purpose, which the DFT code can call a failure.", "run_times": ["search for poses with the learned potential PET-MAD-S 1.6.0 and D3 (92 atoms): 668 s on 16 vCPUs (AMD EPYC).", "r²SCAN+rVV10 first steps from several poses in the DFT code, 6 runs (92 atoms): 113 to 464 s each on 8 vCPUs (AMD EPYC).", "r²SCAN+rVV10 relaxation, 11 runs (92 atoms): 113 to 499 s each on 8 vCPUs (AMD EPYC).", "relaxations with a learned potential, and not DFT (92 atoms): 28 s on one shared H100.", "r²SCAN+rVV10 forces at displaced structures, for vibrations, in the DFT code (92 atoms): 485 s on 8 vCPUs (AMD EPYC).", "r²SCAN+rVV10 single point, 2 runs (92 atoms): 93 to 183 s each on 8 vCPUs (AMD EPYC).", "rev-vdW-DF2 and RPBE single points, 2 runs (92 atoms): 36 to 44 s each on 8 vCPUs (AMD EPYC).", "HSE06 single point, 2 runs (92 atoms): 12 to 13 s each on one H200.", "ωB97M-V single point, 2 runs (92 atoms): 21 s each on one H200."]}